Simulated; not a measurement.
{"material": "Pb(001) on TaN(10−11) (ε-TaN structure)", "family": "metal films on conducting carbides and nitrides", "design": {"metal": "Pb(001)", "substrate": "epsilon-TaN(10-11)"}, "interface": "Pb(001) on TaN(10−11) (ε-TaN structure)", "metal_structure": "fcc", "model": "A clean film on a clean face, at 0 K. It is strained to a common cell with at least six of its atoms to a layer, and never to a smaller one or a multiple of that, even where the two lattices match, so it usually meets the face at many different sites. The work of adhesion is the work to part them, or twice the metal's surface energy if that is less. The contact angle follows from it by the Young–Dupré equation.", "method": "r²SCAN+rVV10 with PAW at 450 eV, in the DFT code. The learned potential PET-MAD searched for the face's reconstruction and the film's placing, and DFT relaxed the lowest that it found, with the ceramic's lower half held and the film's outer layers rigid. There is no dipole correction. Each material's crystal and surface energy, and an insulator's band edges, were calculated once beforehand, and aren't among this design's timed runs.", "check_against_measurements": {"summary": "The work of adhesion was compared with published wetting, mostly read at second hand (Samsonov 1980, Xiao 1996, Nicholas 1998, Frage 2002, and others). Nearly all is of liquid drops, whose works were divided by 0.78, the median ratio of the liquids' measured tensions to the calculated surface energies. Only six pairs on these crystals were scored, too few for a verdict. Changes between Ag, Cu, Co and Ni on TiN were 0.89 J/m² off, against 1.68 for predicting none. The one change of substrate was 2.7 J/m² off, against a single doubtful angle for Co on ZrN, so the least change is supported only for a change of metal. On TiN and TiC, Ag, Cu, Co and Sn came out 0.5 to 1.2 J/m² too high. Pairs that reacted in the laboratory or were disputed were left out, though some are allowed here, such as Co on TiC. The angle was not scored, and the height is unchecked. Those six are all on the rock salt structure. Two that were found later, Cu on Mo₂C and Ag on Ti₂SnC, were missed by 0.1 and 0.2 J/m². The second was calculated to wet fully, so its value is just twice silver's surface energy. The other structures are unchecked, as are films of Sb, Bi and compounds.", "properties": {"work of adhesion": {"bar": "missed, with an error in a change of 1.30 J/m² where at most 0.45 was allowed, on 4 independent changes where 8 were needed", "least_change_taken_as_resolved": "1.5 J/m²"}}}, "caution": "Some of these results are doubtful; see the notes after them.", "work_of_adhesion_J_per_m2": 0.93, "work_to_part_J_per_m2": 1.38, "work_to_part_before_sides_relax_J_per_m2": 1.8, "work_to_part_by_PET_MAD_J_per_m2": 0.92, "given_back_as_sides_relax_J_per_m2": {"film": 0.3, "ceramic": 0.12}, "contact_angle_degrees": 0, "metal_surface_energy_J_per_m2": 0.47, "ceramic_surface_energy_mean_of_both_faces_J_per_m2": 2.94, "first_layer_above_highest_ceramic_atom_angstrom": 1.96, "first_layer_to_nearest_ceramic_atom": {"Pb–N": {"least_angstrom": 2.52, "mean_angstrom": 2.93, "film_atoms": 9, "film_atoms_near_the_least": 3, "near_means_within_angstrom": 0.35}, "Pb–Ta": {"least_angstrom": 2.94, "mean_angstrom": 3.12, "film_atoms": 9, "film_atoms_near_the_least": 8, "near_means_within_angstrom": 0.35}}, "in_the_top_angstrom_of_a_cell_of_the_bare_face": "2 N and 2 Ta", "area_angstrom2": 111.1, "film_principal_strains": [0.0183, -0.0125], "angle_as_laid_between_film_shortest_in_plane_bond_and_face_shortest_repeat_degrees": 0.0, "k_mesh": [3, 3, 1], "crystals": ["TaN is indexed in P-62m, with a = 5.189 Å, c = 2.904 Å, as DFT relaxed it. It started from the Crystallography Open Database's entry 2106407, which PET-MAD relaxed first."], "structure_relaxed_by_PET_MAD": {"cell_angstrom": [[4.528, -9.338, 0.0], [9.629, 4.669, 0.0], [0.0, 0.0, 29.848]], "elements": ["N", "N", "N", "N", "Ta", "Ta", "Ta", "Ta", "Ta", "Ta", "Ta", "Ta", "N", "N", "N", "N", "Ta", "Ta", "Ta", "Ta", "N", "N", "N", "N", "N", "N", "N", "N", "Ta", "Ta", "Ta", "Ta", "Ta", "Ta", "Ta", "Ta", "N", "N", "N", "N", "Ta", "Ta", "Ta", "Ta", "N", "N", "N", "N", "N", "N", "N", "N", "Ta", "Ta", "Ta", "Ta", "Ta", "Ta", "Ta", "Ta", "N", "N", "N", "N", "Ta", "Ta", "Ta", "Ta", "N", "N", "N", "N", "N", "N", "N", "N", "Ta", "Ta", "Ta", "Ta", "Ta", "Ta", "Ta", "Ta", "N", "N", "N", "N", "Ta", "Ta", "Ta", "Ta", "N", "N", "N", "N", "Pb", "Pb", "Pb", "Pb", "Pb", "Pb", "Pb", "Pb", "Pb", "Pb", "Pb", "Pb", "Pb", "Pb", "Pb", "Pb", "Pb", "Pb", "Pb", "Pb", "Pb", "Pb", "Pb", "Pb", "Pb", "Pb", "Pb", "Pb", "Pb", "Pb", "Pb", "Pb", "Pb", "Pb", "Pb", "Pb"], "positions_angstrom": [[2.119, -2.95, 5.5], [5.802, 1.719, 5.5], [4.383, -7.619, 5.5], [8.066, -2.95, 5.5], [6.18, -2.812, 6.058], [9.863, 1.857, 6.058], [3.916, 1.857, 6.058], [12.127, -2.812, 6.058], [3.024, -1.421, 6.386], [6.706, 3.248, 6.386], [5.288, -6.09, 6.386], [8.97, -1.421, 6.386], [4.543, -4.224, 6.328], [8.226, 0.445, 6.328], [2.279, 0.445, 6.328], [10.49, -4.224, 6.328], [2.479, -4.6, 6.712], [6.162, 0.069, 6.712], [0.215, 0.069, 6.712], [8.426, -4.6, 6.712], [4.848, -1.648, 7.314], [8.53, 3.021, 7.314], [7.112, -6.317, 7.314], [10.794, -1.648, 7.314], [6.761, -3.621, 7.854], [10.444, 1.048, 7.854], [4.497, 1.048, 7.854], [12.708, -3.621, 7.854], [4.664, -3.505, 8.384], [8.346, 1.164, 8.384], [6.928, -8.174, 8.384], [10.61, -3.505, 8.384], [1.694, -2.048, 8.793], [9.905, -6.717, 8.793], [3.958, -6.717, 8.793], [7.641, -2.048, 8.793], [0.797, -0.227, 8.791], [9.008, -4.896, 8.791], [3.061, -4.896, 8.791], [6.744, -0.227, 8.791], [4.669, -0.623, 9.193], [8.351, 4.046, 9.193], [6.933, -5.292, 9.193], [10.615, -0.623, 9.193], [3.47, -2.334, 9.752], [7.152, 2.336, 9.752], [5.734, -7.003, 9.752], [9.416, -2.334, 9.752], [5.34, -4.3, 10.284], [9.021, 0.371, 10.288], [3.076, 0.373, 10.299], [11.285, -4.302, 10.293], [3.25, -4.189, 10.843], [6.933, 0.48, 10.849], [0.989, 0.476, 10.864], [9.197, -4.189, 10.86], [6.21, -2.752, 11.262], [9.899, 1.92, 11.26], [8.471, -7.414, 11.279], [12.151, -2.75, 11.265], [5.345, -0.927, 11.252], [9.027, 3.741, 11.266], [7.603, -5.587, 11.259], [11.284, -0.922, 11.24], [3.253, -1.304, 11.66], [11.46, -5.976, 11.661], [5.509, -5.976, 11.644], [9.193, -1.307, 11.645], [2.05, -3.004, 12.189], [5.725, 1.666, 12.207], [4.302, -7.682, 12.196], [7.986, -2.996, 12.203], [1.677, -0.27, 12.793], [9.877, -4.941, 12.776], [3.925, -4.959, 12.725], [7.628, -0.278, 12.739], [5.467, -0.214, 13.303], [9.137, 4.442, 13.331], [7.709, -4.888, 13.313], [11.395, -0.216, 13.289], [4.841, -3.408, 13.729], [8.549, 1.279, 13.741], [2.576, 1.314, 13.748], [10.792, -3.36, 13.718], [3.948, -1.633, 13.659], [7.603, 3.043, 13.665], [6.147, -6.257, 13.659], [9.855, -1.6, 13.669], [1.825, -1.987, 14.075], [5.497, 2.706, 14.077], [4.065, -6.654, 14.045], [7.772, -1.955, 14.074], [6.644, -3.584, 14.532], [10.333, 1.047, 14.53], [4.374, 1.044, 14.559], [12.568, -3.622, 14.552], [11.466, -9.005, 16.196], [8.028, -10.121, 16.411], [14.387, -6.239, 16.59], [11.235, -4.973, 16.463], [8.089, -6.089, 16.456], [14.913, -2.916, 16.61], [13.855, -11.377, 16.791], [10.641, -12.662, 16.986], [17.201, -9.284, 16.225], [14.545, -8.925, 18.969], [11.398, -10.368, 19.38], [8.017, -12.083, 19.35], [12.803, -5.912, 19.386], [9.653, -7.46, 19.057], [6.488, -8.994, 19.265], [11.671, -2.644, 19.179], [8.508, -4.214, 19.265], [5.123, -5.74, 19.364], [12.152, -8.142, 21.871], [8.943, -9.698, 21.871], [15.362, -6.586, 21.871], [10.643, -5.029, 21.871], [7.433, -6.586, 21.871], [13.852, -3.473, 21.871], [13.662, -11.255, 21.871], [10.452, -12.811, 21.871], [16.871, -9.698, 21.871], [14.512, -8.92, 24.348], [11.302, -10.477, 24.348], [8.092, -12.033, 24.348], [13.002, -5.808, 24.348], [9.793, -7.364, 24.348], [6.583, -8.92, 24.348], [11.493, -2.695, 24.348], [8.283, -4.251, 24.348], [5.074, -5.808, 24.348]]}, "structure_relaxed_by_DFT": {"cell_angstrom": [[4.528, -9.338, 0.0], [9.629, 4.669, 0.0], [0.0, 0.0, 29.848]], "elements": ["N", "N", "N", "N", "Ta", "Ta", "Ta", "Ta", "Ta", "Ta", "Ta", "Ta", "N", "N", "N", "N", "Ta", "Ta", "Ta", "Ta", "N", "N", "N", "N", "N", "N", "N", "N", "Ta", "Ta", "Ta", "Ta", "Ta", "Ta", "Ta", "Ta", "N", "N", "N", "N", "Ta", "Ta", "Ta", "Ta", "N", "N", "N", "N", "N", "N", "N", "N", "Ta", "Ta", "Ta", "Ta", "Ta", "Ta", "Ta", "Ta", "N", "N", "N", "N", "Ta", "Ta", "Ta", "Ta", "N", "N", "N", "N", "N", "N", "N", "N", "Ta", "Ta", "Ta", "Ta", "Ta", "Ta", "Ta", "Ta", "N", "N", "N", "N", "Ta", "Ta", "Ta", "Ta", "N", "N", "N", "N", "Pb", "Pb", "Pb", "Pb", "Pb", "Pb", "Pb", "Pb", "Pb", "Pb", "Pb", "Pb", "Pb", "Pb", "Pb", "Pb", "Pb", "Pb", "Pb", "Pb", "Pb", "Pb", "Pb", "Pb", "Pb", "Pb", "Pb", "Pb", "Pb", "Pb", "Pb", "Pb", "Pb", "Pb", "Pb", "Pb"], "positions_angstrom": [[2.119, -2.95, 5.5], [5.802, 1.719, 5.5], [4.383, -7.619, 5.5], [8.066, -2.95, 5.5], [6.18, -2.812, 6.058], [9.863, 1.857, 6.058], [3.916, 1.857, 6.058], [12.127, -2.812, 6.058], [3.024, -1.421, 6.386], [6.706, 3.248, 6.386], [5.288, -6.09, 6.386], [8.97, -1.421, 6.386], [4.543, -4.224, 6.328], [8.226, 0.445, 6.328], [2.279, 0.445, 6.328], [10.49, -4.224, 6.328], [2.479, -4.6, 6.712], [6.162, 0.069, 6.712], [0.215, 0.069, 6.712], [8.426, -4.6, 6.712], [4.848, -1.648, 7.314], [8.53, 3.021, 7.314], [7.112, -6.317, 7.314], [10.794, -1.648, 7.314], [6.761, -3.621, 7.854], [10.444, 1.048, 7.854], [4.497, 1.048, 7.854], [12.708, -3.621, 7.854], [4.664, -3.505, 8.384], [8.346, 1.164, 8.384], [6.928, -8.174, 8.384], [10.61, -3.505, 8.384], [1.694, -2.048, 8.793], [9.905, -6.717, 8.793], [3.958, -6.717, 8.793], [7.641, -2.048, 8.793], [0.797, -0.227, 8.791], [9.008, -4.896, 8.791], [3.061, -4.896, 8.791], [6.744, -0.227, 8.791], [4.669, -0.623, 9.193], [8.351, 4.046, 9.193], [6.933, -5.292, 9.193], [10.615, -0.623, 9.193], [3.47, -2.334, 9.752], [7.152, 2.336, 9.752], [5.734, -7.003, 9.752], [9.416, -2.334, 9.752], [5.338, -4.304, 10.276], [9.02, 0.366, 10.278], [3.072, 0.367, 10.288], [11.28, -4.309, 10.281], [3.25, -4.192, 10.834], [6.932, 0.478, 10.838], [0.986, 0.472, 10.85], [9.194, -4.197, 10.849], [6.22, -2.748, 11.24], [9.906, 1.924, 11.237], [8.477, -7.414, 11.257], [12.158, -2.75, 11.237], [5.335, -0.919, 11.23], [9.016, 3.75, 11.241], [7.592, -5.586, 11.238], [11.276, -0.918, 11.221], [3.247, -1.305, 11.649], [11.453, -5.976, 11.652], [5.501, -5.977, 11.636], [9.187, -1.31, 11.635], [2.056, -3.02, 12.172], [5.731, 1.65, 12.19], [4.305, -7.697, 12.178], [7.994, -3.02, 12.187], [1.665, -0.287, 12.773], [9.863, -4.966, 12.762], [3.924, -4.964, 12.718], [7.62, -0.29, 12.725], [5.47, -0.219, 13.282], [9.131, 4.439, 13.304], [7.705, -4.895, 13.296], [11.4, -0.22, 13.274], [4.852, -3.4, 13.676], [8.546, 1.278, 13.684], [2.574, 1.296, 13.722], [10.794, -3.377, 13.678], [3.941, -1.628, 13.621], [7.598, 3.047, 13.626], [6.14, -6.266, 13.627], [9.856, -1.609, 13.615], [1.828, -2.016, 14.06], [5.501, 2.67, 14.074], [4.06, -6.681, 14.03], [7.774, -1.985, 14.055], [6.656, -3.606, 14.522], [10.335, 1.019, 14.492], [4.392, 1.02, 14.523], [12.575, -3.635, 14.522], [11.505, -9.009, 16.145], [7.988, -10.074, 16.37], [14.362, -6.314, 16.537], [11.177, -4.997, 16.46], [7.998, -6.104, 16.42], [14.822, -2.974, 16.568], [13.781, -11.469, 16.725], [10.535, -12.789, 16.951], [17.144, -9.251, 16.166], [14.548, -8.993, 18.678], [11.429, -10.418, 19.187], [8.036, -12.077, 19.301], [12.807, -5.856, 19.288], [9.703, -7.459, 18.92], [6.528, -9.0, 19.108], [11.662, -2.655, 18.928], [8.488, -4.215, 19.136], [5.118, -5.809, 19.293], [12.164, -8.148, 21.673], [8.954, -9.704, 21.673], [15.373, -6.592, 21.673], [10.654, -5.035, 21.673], [7.444, -6.592, 21.673], [13.864, -3.479, 21.673], [13.673, -11.261, 21.673], [10.463, -12.817, 21.673], [16.882, -9.704, 21.673], [14.523, -8.926, 24.15], [11.313, -10.482, 24.15], [8.104, -12.039, 24.15], [13.014, -5.813, 24.15], [9.804, -7.37, 24.15], [6.594, -8.926, 24.15], [11.504, -2.701, 24.15], [8.295, -4.257, 24.15], [5.085, -5.813, 24.15]]}, "work_of_adhesion_is_capped": "The calculated work to part is larger than the metal's own work of cohesion, so the work of adhesion is the latter. The work to part is the interface's, and a margin of under about 0.1 J/m² doesn't settle which would break first.", "notes_on_the_results": {"warnings": ["The first layer's atoms have moved sideways against one another by 0.8 Å in rms, so that layer has turned or rearranged under the rest of the film, and the results are for that structure. In PET-MAD this placing takes 0.92 J/m² to part, against a median of 0.92 for all 16."]}, "run_times": ["search of a film's placings with PET-MAD (132 atoms): 69 s on 16 vCPUs (Intel Xeon).", "r²SCAN+rVV10 relaxation of a slab, 5 runs (36 to 132 atoms): 33 to 722 s each on 16 vCPUs (AMD EPYC, Intel Xeon)."]}